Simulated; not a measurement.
{"material": "amorphous SiO₂/largely crystalline HfO₂ with an oxide layer of 75% Ca and 25% La", "family": "dipole layers between amorphous silica and largely crystalline hafnia", "design": {"dopant": "La", "codopant": "Ca", "share": 75}, "added_cations_1e14_per_cm2": {"Ca": 5.44, "La": 1.81}, "method": "Learned potentials made this structure. NEP89 quenched the two films, and PET-MAD relaxed them, and then, with every mass set to 25 u, melted the middle of the stack at 5000 K, held it at 3200 K for 4.5 ps, cooled it to 1400 K in 9 ps and then to 100 K, and relaxed it. r²SCAN at 500 eV (PAW, Γ point, dipole correction) then relaxed it for up to 12 steps, towards 0.12 eV/Å. Atoms tagged 0 stayed where the potentials put them, and those tagged 2 moved as one body. The undoped stacks' and crystalline oxides' values were calculated beforehand in the DFT code, with the same PAW files. A threshold shift is the vacuum step of a blank, which is the same stack with a layer of HfO₂, less this stack's.", "check_against_measurements": "This method missed its check: for six elements, differences between mean shifts were 0.32 V off, where 0.25 was allowed and predicting no change gives 0.44. That supports a large change's direction, and not its size. The other quantities are unchecked. No measured shift was compared for Ca.", "limits": "There is no silicon channel, gate metal or fixed charge, and the layer was put at the interface by hand. The potentials have no explicit long-range electrostatics. PET-MAD's energies favour large dipoles more than r²SCAN's do, so it probably exaggerates differences between layers. The slab's free faces can set its gap. The melt's height is fixed by an assumed volume for each oxide, which the added thickness mostly repeats.", "note": "This is one small glass. Its step scatters from glass to glass by 0.6 to 1.2 V, depending on the layer, so only the mean of many is a prediction. A state's shares are as the DFT code divides it among the atoms, and another division would give other shares.", "zero_of_the_shifts": "The blank only adds HfO₂ to HfO₂, which should shift nothing, yet its vacuum step lies 0.26 ± 0.05 V from that of the stack with no layer, for an unknown cause. So the zero of these shifts is unsure by about that much, and those from the blank were mostly more negative than the measured ones.", "threshold_shift_of_all_cells_V": {"mean": -0.811, "standard_error": 0.077, "cells": 128, "mean_from_the_stack_with_no_layer": -0.547}, "r2SCAN": {"vacuum_step_hafnia_less_silica_eV": -1.867, "slab_gap_eV": 2.853, "highest_filled_state_shares": {"Si": 0.06, "O": 0.94, "Hf": 0.0, "Ca": 0.0, "La": 0.0}, "lowest_empty_state_shares": {"Si": 0.01, "O": 0.49, "Hf": 0.38, "Ca": 0.04, "La": 0.09}, "threshold_shift_V": 0.088, "largest_force_left_eV_per_angstrom": 0.339, "dopants": {"Ca": {"effective_coordination_number": 4.78, "oxygen_bond_angstrom": 2.346, "share_of_its_oxygens_on_Si": 0.54, "share_of_its_oxygens_on_Hf": 0.46}, "La": {"effective_coordination_number": 4.75, "oxygen_bond_angstrom": 2.393, "share_of_its_oxygens_on_Si": 0.36, "share_of_its_oxygens_on_Hf": 0.55}}, "Si_O_Si_bridges": 43, "oxygens_on_one_Si": 10, "O_O_bonds": 0}, "structure_from_the_learned_potentials": {"cell_angstrom": [10.5, 10.5, 29.0], "elements": "Si O O Si O O O O O O O O O O Si O O O O Si O Si O Si O O O Si O O Si O Si Si O O O O O Si O O Si Si Si Si Si O O O O O O Si Si O O O Si Si Si Si O O O O O O Si Si O O O O O Hf O O Hf Hf O O O Hf Hf O Hf O Hf O O Hf O O O O O O O O O O Hf Hf O Hf O Hf Hf Hf O O Hf O O O O O O O O Hf O O O O O O Hf O O Hf O Hf Hf O Hf O Hf Hf Hf O O O Ca Ca Ca O O O O O Ca Ca Ca O O La O O La", "tags": "01100000110010110111111101010010011001101110101111100110110000110000011012222112121222122211122222122121112111112111221112112121122211112221212211111111111111111", "positions_angstrom": [[5.218, 5.362, 8.088], [2.023, 5.584, 8.668], [9.376, 5.944, 10.389], [4.324, 3.213, 6.199], [1.137, 1.319, 6.015], [6.629, 0.207, 6.217], [0.399, 10.289, 8.169], [4.559, 6.758, 7.529], [1.987, 5.425, 12.431], [2.524, 0.692, 12.965], [2.836, 3.386, 5.557], [2.194, 7.564, 6.745], [1.05, 8.307, 9.989], [7.838, 1.337, 8.335], [1.765, 4.104, 9.05], [0.218, 3.891, 9.713], [4.456, 1.588, 6.328], [10.301, 0.96, 12.545], [6.671, 10.308, 10.495], [5.066, 5.446, 13.183], [5.476, 5.403, 9.658], [5.483, 0.726, 9.863], [2.792, 9.202, 11.45], [2.692, 3.981, 11.937], [0.028, 6.51, 5.597], [7.725, 0.891, 13.596], [10.154, 7.907, 7.75], [2.735, 8.287, 10.122], [5.563, 3.87, 5.323], [4.366, 4.037, 7.622], [1.171, 1.501, 13.272], [4.326, 9.26, 6.376], [7.028, 4.199, 6.025], [9.452, 4.849, 9.214], [7.9, 8.677, 12.193], [3.38, 8.829, 8.741], [7.637, 2.713, 6.233], [8.432, 1.839, 11.023], [5.87, 6.226, 12.04], [1.472, 2.885, 6.294], [3.81, 7.127, 10.591], [9.008, 9.026, 9.889], [7.512, 8.953, 10.652], [0.607, 7.782, 6.427], [2.476, 6.008, 13.908], [0.201, 0.11, 6.548], [8.784, 1.653, 12.605], [4.198, 4.118, 12.63], [0.889, 1.585, 14.831], [4.241, 0.739, 10.898], [1.582, 3.006, 12.669], [1.792, 2.91, 7.885], [9.182, 0.542, 6.236], [5.389, 6.721, 10.568], [7.688, 2.321, 9.64], [9.522, 5.233, 7.646], [6.08, 2.241, 9.897], [2.712, 3.652, 10.388], [10.381, 8.952, 8.982], [7.81, 1.194, 6.733], [5.103, 0.162, 6.769], [3.623, 8.076, 7.316], [8.173, 3.817, 9.371], [8.914, 3.072, 13.378], [5.194, 0.178, 8.377], [0.514, 9.245, 5.712], [6.644, 5.122, 7.32], [0.252, 3.848, 5.82], [9.777, 5.136, 6.059], [3.65, 10.371, 12.15], [4.008, 6.582, 13.76], [8.309, 4.967, 5.337], [0.1, 1.847, 19.894], [5.406, 8.503, 21.852], [5.407, 5.784, 21.668], [1.909, 7.038, 23.25], [1.908, 5.784, 21.668], [9.35, 6.074, 13.464], [7.069, 8.834, 17.764], [5.404, 1.783, 23.241], [8.42, 7.552, 18.681], [3.654, 0.49, 23.606], [5.638, 4.984, 17.785], [7.155, 9.62, 22.138], [0.156, 4.375, 22.155], [1.903, 3.258, 21.859], [1.237, 5.786, 16.355], [7.152, 2.93, 23.675], [8.902, 1.783, 23.244], [8.905, 3.261, 21.863], [5.58, 7.611, 18.541], [5.27, 5.887, 19.577], [4.483, 1.912, 15.98], [7.155, 8.184, 23.672], [1.899, 0.534, 21.654], [8.91, 5.789, 21.674], [8.902, 0.536, 21.655], [1.908, 8.505, 21.851], [7.019, 7.704, 15.995], [0.153, 2.929, 23.677], [5.404, 0.532, 21.654], [0.366, 7.034, 19.488], [3.655, 4.373, 22.148], [1.654, 0.559, 19.377], [0.194, 4.582, 20.06], [3.535, 8.571, 18.358], [3.657, 8.186, 23.67], [2.071, 5.841, 19.561], [9.048, 5.942, 19.626], [0.108, 3.288, 18.437], [7.253, 9.905, 19.7], [3.702, 4.653, 20.013], [5.406, 7.036, 23.25], [1.563, 1.859, 17.877], [2.723, 6.854, 17.464], [3.674, 10.5, 19.196], [7.152, 0.488, 23.611], [3.659, 5.741, 23.623], [8.829, 2.154, 18.109], [7.136, 4.894, 19.969], [1.649, 9.407, 18.056], [3.656, 9.621, 22.134], [4.634, 9.278, 16.895], [0.068, 4.092, 16.154], [7.156, 5.741, 23.628], [10.237, 7.068, 16.659], [8.906, 8.507, 21.86], [0.006, 9.805, 19.936], [8.878, 0.573, 19.447], [5.406, 3.257, 21.856], [0.164, 5.742, 23.631], [1.902, 1.783, 23.242], [1.713, 4.587, 18.0], [7.134, 3.589, 18.012], [5.086, 0.796, 17.43], [6.054, 2.069, 18.578], [0.157, 9.623, 22.136], [0.151, 0.488, 23.611], [8.908, 7.04, 23.256], [10.358, 8.436, 18.116], [7.155, 4.375, 22.153], [9.05, 9.89, 17.719], [3.653, 2.93, 23.672], [0.16, 8.186, 23.67], [2.383, 2.755, 15.99], [9.871, 7.552, 11.886], [10.07, 4.457, 12.084], [6.482, 7.814, 10.08], [1.445, 6.985, 14.583], [7.472, 3.431, 16.064], [8.961, 4.714, 18.104], [4.811, 9.923, 13.157], [9.312, 2.117, 15.622], [6.083, 2.676, 14.538], [4.951, 6.446, 16.217], [5.986, 5.018, 14.41], [6.757, 0.063, 16.579], [8.452, 5.665, 15.339], [2.675, 4.856, 15.076], [3.523, 7.253, 19.932], [6.68, 9.375, 14.198]]}, "structure_after_r2SCAN": {"cell_angstrom": [10.5, 10.5, 29.0], "elements": "Si O O Si O O O O O O O O O O Si O O O O Si O Si O Si O O O Si O O Si O Si Si O O O O O Si O O Si Si Si Si Si O O O O O O Si Si O O O Si Si Si Si O O O O O O Si Si O O O O O Hf O O Hf Hf O O O Hf Hf O Hf O Hf O O Hf O O O O O O O O O O Hf Hf O Hf O Hf Hf Hf O O Hf O O O O O O O O Hf O O O O O O Hf O O Hf O Hf Hf O Hf O Hf Hf Hf O O O Ca Ca Ca O O O O O Ca Ca Ca O O La O O La", "tags": "01100000110010110111111101010010011001101110101111100110110000110000011012222112121222122211122222122121112111112111221112112121122211112221212211111111111111111", "positions_angstrom": [[5.218, 5.362, 8.088], [1.936, 5.604, 8.658], [9.36, 6.0, 10.343], [4.324, 3.213, 6.199], [1.137, 1.319, 6.015], [6.629, 0.207, 6.217], [0.399, 10.289, 8.169], [4.559, 6.758, 7.529], [1.83, 5.445, 12.227], [2.394, 0.726, 12.847], [2.836, 3.386, 5.557], [2.194, 7.564, 6.745], [1.066, 8.377, 10.023], [7.838, 1.337, 8.335], [1.709, 4.114, 9.011], [0.172, 3.891, 9.686], [4.456, 1.588, 6.328], [10.247, 0.933, 12.46], [6.582, 10.265, 10.538], [4.877, 5.434, 13.058], [5.48, 5.364, 9.655], [5.453, 0.737, 9.853], [2.967, 9.149, 11.493], [2.541, 3.984, 11.811], [0.028, 6.51, 5.597], [7.772, 0.78, 13.53], [10.154, 7.907, 7.75], [2.75, 8.295, 10.13], [5.563, 3.87, 5.323], [4.366, 4.037, 7.622], [1.065, 1.538, 13.207], [4.326, 9.26, 6.376], [7.028, 4.199, 6.025], [9.429, 4.878, 9.202], [7.897, 8.6, 12.104], [3.38, 8.829, 8.741], [7.637, 2.713, 6.233], [8.419, 1.755, 10.923], [5.805, 6.233, 12.021], [1.472, 2.885, 6.294], [3.775, 7.065, 10.532], [8.976, 9.054, 9.827], [7.494, 8.929, 10.579], [0.607, 7.782, 6.427], [2.256, 6.079, 13.694], [0.201, 0.11, 6.548], [8.73, 1.601, 12.498], [4.037, 4.113, 12.506], [0.765, 1.643, 14.76], [4.144, 0.805, 10.794], [1.442, 3.037, 12.574], [1.792, 2.91, 7.885], [9.182, 0.542, 6.236], [5.363, 6.704, 10.52], [7.665, 2.34, 9.604], [9.522, 5.233, 7.646], [6.067, 2.244, 9.899], [2.665, 3.605, 10.291], [10.381, 8.952, 8.982], [7.81, 1.194, 6.733], [5.103, 0.162, 6.769], [3.623, 8.076, 7.316], [8.143, 3.85, 9.405], [8.768, 3.038, 13.238], [5.194, 0.178, 8.377], [0.514, 9.245, 5.712], [6.644, 5.122, 7.32], [0.252, 3.848, 5.82], [9.777, 5.136, 6.059], [3.61, 10.496, 12.099], [3.812, 6.592, 13.577], [8.309, 4.967, 5.337], [-0.544, 1.796, 19.635], [4.763, 8.469, 21.551], [4.764, 5.75, 21.366], [1.266, 7.005, 22.948], [1.265, 5.751, 21.366], [9.245, 5.995, 13.354], [6.454, 8.71, 17.502], [4.761, 1.749, 22.94], [7.856, 7.488, 18.35], [3.011, 0.456, 23.304], [5.077, 4.659, 17.526], [6.512, 9.587, 21.837], [-0.487, 4.342, 21.854], [1.26, 3.224, 21.558], [0.766, 5.853, 16.02], [6.51, 2.896, 23.374], [8.26, 1.749, 22.942], [8.263, 3.228, 21.561], [4.999, 7.307, 18.141], [4.683, 5.672, 19.278], [4.205, 2.066, 16.036], [6.512, 8.151, 23.37], [1.256, 0.501, 21.353], [8.267, 5.755, 21.372], [8.26, 0.502, 21.353], [1.265, 8.471, 21.55], [6.499, 7.678, 15.709], [-0.49, 2.896, 23.376], [4.761, 0.498, 21.352], [-0.23, 7.002, 19.186], [3.013, 4.339, 21.847], [1.035, 0.453, 19.21], [-0.398, 4.55, 19.76], [2.98, 8.496, 18.267], [3.014, 8.153, 23.369], [1.479, 5.814, 19.264], [8.482, 5.918, 19.339], [-0.342, 3.218, 18.195], [6.613, 9.802, 19.338], [3.063, 4.525, 19.702], [4.764, 7.003, 22.949], [1.21, 1.87, 17.809], [2.12, 6.856, 17.275], [2.875, 10.038, 19.583], [6.51, 0.455, 23.309], [3.016, 5.708, 23.321], [8.526, 2.116, 17.642], [6.586, 4.833, 19.667], [1.122, 9.386, 17.784], [3.014, 9.588, 21.833], [4.333, 9.442, 17.164], [-0.376, 4.167, 15.815], [6.514, 5.708, 23.327], [9.774, 7.14, 16.296], [8.264, 8.474, 21.559], [-0.646, 9.765, 19.639], [8.2, 0.609, 19.089], [4.763, 3.223, 21.555], [-0.479, 5.708, 23.33], [1.26, 1.749, 22.941], [1.188, 4.58, 17.675], [6.772, 3.534, 17.691], [4.949, 0.85, 17.304], [6.174, 1.846, 18.572], [-0.485, 9.589, 21.835], [-0.492, 0.454, 23.31], [8.266, 7.006, 22.955], [9.804, 8.438, 17.829], [6.512, 4.342, 21.852], [8.468, 9.861, 17.423], [3.011, 2.897, 23.37], [-0.482, 8.152, 23.368], [2.106, 2.889, 16.025], [9.922, 7.528, 11.928], [9.938, 4.412, 11.978], [6.45, 7.792, 10.013], [1.203, 7.107, 14.249], [7.044, 3.25, 15.777], [8.446, 4.708, 17.774], [4.789, 10.383, 13.187], [8.999, 2.002, 15.359], [5.617, 2.429, 14.318], [4.57, 6.25, 16.004], [5.686, 4.93, 14.32], [6.334, 0.086, 16.206], [8.091, 5.469, 15.039], [2.379, 4.961, 14.901], [2.991, 7.105, 19.715], [6.605, 9.313, 13.965]]}, "run_times": ["melt and quench of 2 cells with the learned potential PET-MAD, 64 runs (161 atoms): 1,942 to 5,912 s each on 4 vCPUs (AMD EPYC, Intel Xeon).", "r²SCAN relaxation, 128 runs (161 atoms): 113 to 760 s each on 16 vCPUs (AMD EPYC, Intel Xeon).", "HSE06 single point, 4 runs (161 atoms): 579 to 783 s each on 16 vCPUs (AMD EPYC, Intel Xeon)."]}